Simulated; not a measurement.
{"step": "BH* → B* + H*", "covered_by": "F*, 12 in the cell, or 10.7 a nm²", "face": "Mo(110)", "about": "Part of a network of reactions for the thermal atomic layer deposition of Mo on itself. The slab was cut from the crystal at rev-vdW-DF2's lattice (a = 3.149 Å), and is 6.7 Å thick, with its lowest 50% of atoms held. In rev-vdW-DF2's tests of this slab with Cl, CO and an adatom, a finer k-mesh than the energies' moved an energy of adsorption by up to 0.03 eV (1.5%), a wider cell (where the site was the same) by 0.02 eV (0.8%), and more held layers by 0.02 eV (0.9%), where the percentages are of those energies' mean size. ", "method": "Plane-wave PAW DFT in our DFT code. rev-vdW-DF2 made the structures and vibrations, from starts that learned potentials proposed, and r²SCAN+rVV10, optB88-vdW and RPBE are single points on those structures. optB88-vdW is close kin to rev-vdW-DF2, so their agreement shows little. RPBE has no dispersion, so it binds large fragments too weakly, to the slab and to each other. A star marks what is adsorbed. Energies are electronic, with no zero-point energy unless they say so. PET-MAD ran with D3 dispersion. The slab is Mo64, with its lowest 32 atoms held, in a cell of 1.12 nm² by 22.5 Å, with a dipole correction. Its k-mesh is 2×2 shifted for structures and 3×3 for energies, which are extrapolated from a Gaussian smearing of 0.2 eV. Each energy had a search for lower electronic states. rev-vdW-DF2's also tested for a magnet, and the other methods have spin only where it found one. In a bond or a structure the slab's atoms are marked (s) and the layer's (l), and z is from the slab's highest atom under the layer alone. Atoms count as bonded within 1.22 times the sum of their covalent radii plus 0.1 Å, and hollows of different stacking aren't told apart. Wavenumbers are with the slab held still, so by the reduced mass the stretch of a bond to one of its atoms is too low, by up to about half where that atom is much the lighter. The layer is held still too, so the stretch of a heavy atom's bond to one of its light atoms can be several times too low. The layer's copies are spectators, and whatever the equation names is added to them. Every structure has that same count, which stay whole on the slab but are arranged anew, and its energy is taken against the layer alone, as its own search arranged it, which needn't be the lowest way. What is added can squeeze the spectators into the rest of a small cell, which can cost more than on a wide face at this coverage. Only a metal atom that is added, bare or in a complex, may bond to spectators, and not if one of its ligands is their like. Any other bond to one counts as another species, and so as another step. Whether such a layer would form, or last at a process's temperature, isn't tested here. Each reactant and product is at its lowest found, in a cell of its own with the whole layer.", "the_layer_alone_in_rev-vdW-DF2": {"copies_by_their_bonds": {"F to 3 Mo": 8, "F to 2 Mo": 4}}, "search": "The learned potential PET-MAD began 18 scans and 40 guesses with the bonds half made, tried tops in 64 further arrangements of the spectators, and refined the lowest. DFT tried 3 of its lowest paths, and a lower one may exist. Moves between sites, of the spectators too, are taken to be faster than the step.", "known_errors": ["Against 15 barriers of small molecules on Ru, Rh, Ir and NiAl, derived from measurements (three are those of functionals that match molecular beams, one of them RPBE), the mean absolute error was 0.41 eV (46% of the mean size) in rev-vdW-DF2, 0.50 (55%) in r²SCAN+rVV10, 0.35 (39%) in optB88-vdW and 0.16 (18%) in RPBE. On average rev-vdW-DF2 put the 7 from the gas 0.56 eV (77%) too low, the 5 splittings on the surface 0.29 eV (31%) too low and the 3 recombinations 0.28 eV (22%) too high. In rev-vdW-DF2, 29 differences between them of over 0.2 eV (0.87 on average) were 58% off, and 86% had the right sign. So rev-vdW-DF2 missed our pass mark (0.2 eV and 25%, with differences under 50% off and 85% right in sign). RPBE met it. Trends between faces are barely tested. No measured case had a halogen, a precursor or a large ligand, or was on Mo or a silicide.", "That check is of clean faces. Among spectators only two values were checked, water's binding among O on Ru and CO's barrier to burning among O on Rh (with 0.44 of a layer, against the measured 0.5), and the mean absolute error was 0.18 eV (20% of the mean size) in rev-vdW-DF2, 0.33 (37%) in r²SCAN+rVV10, 0.18 (21%) in optB88-vdW and 0.27 (30%) in RPBE. These are too few for a pass.", "A lower arrangement may exist. A fragment that is no step's reactant has seldom had such a start.", "Of 161 random states and tops on covered faces, a search twice as long from another seed found one lower by over 0.1 eV for 29 (18%), by 1.12 eV at most, and only a higher one for 25. It found one for 1 of the 2 that had none.", "In 14 random cases with no spin in the narrower cells, VASP's r²SCAN+rVV10 gave the saddles' heights over their two ends within 0.008 eV of this program's on average (1.0% of their mean size), and 0.04 eV at worst."], "outcome": "The top is a saddle that was converged on DFT's forces, with a negative curvature along its mode. DFT relaxations from its two sides gave the structures before and after it. Those could stop at 0.05 eV/Å, so either may be a shelf and no true minimum.", "top_above_the_reactants_eV": {"covered": {"rev-vdW-DF2": 0.67, "r²SCAN+rVV10": 0.74, "optB88-vdW": 0.78, "RPBE": 0.76, "range": "0.11 eV, 15% of their mean size (0.11 eV without RPBE)"}, "clean": {"rev-vdW-DF2": 0.42, "r²SCAN+rVV10": 0.39, "optB88-vdW": 0.47, "RPBE": 0.44}}, "top_above_the_products_eV": {"covered": {"rev-vdW-DF2": 0.5, "r²SCAN+rVV10": 0.55, "optB88-vdW": 0.53, "RPBE": 0.55, "range": "0.05 eV, 9% of their mean size (0.05 eV without RPBE)"}, "clean": {"rev-vdW-DF2": 0.43, "r²SCAN+rVV10": 0.47, "optB88-vdW": 0.46, "RPBE": 0.43}}, "reaction_energy_eV": {"covered": {"rev-vdW-DF2": 0.17, "r²SCAN+rVV10": 0.19, "optB88-vdW": 0.25, "RPBE": 0.21, "range": "0.08 eV, 39% of their mean size (0.08 eV without RPBE)", "signs": "agree"}, "clean": {"rev-vdW-DF2": -0.02, "r²SCAN+rVV10": -0.08, "optB88-vdW": 0.0, "RPBE": 0.01}}, "rise_of_the_top_from_the_clean_face_eV": {"rev-vdW-DF2": 0.47, "r²SCAN+rVV10": 0.55, "optB88-vdW": 0.58, "RPBE": 0.6, "range": "0.13 eV, 24% of their mean size (0.11 eV without RPBE)", "signs": "agree"}, "rates": {"about": "By transition-state theory, at kT/h over the highest in free energy of the top and the two sides, with no tunnelling, diffusion or count of equivalent paths. Where two fragments meet, a constant is per site, and is to be multiplied by both coverages. The adsorbate's atoms vibrate harmonically on a rigid slab, with imaginary modes and those under 50 cm⁻¹ raised to that, which understates the entropy of what is loosely bound. They leave out the layer's own vibrations and the entropy of its arrangements.", "°C": [200, 300, 400], "forward": {"rev-vdW-DF2_zero_point_change_to_the_top_eV": -0.04, "rev-vdW-DF2_prefactor_over_the_top_at_300_°C_per_s": "4.7e+12", "log10_rate_constant_per_s": {"rev-vdW-DF2": [5.9, 7.1, 7.9], "r²SCAN+rVV10": [5.2, 6.5, 7.4], "optB88-vdW": [4.8, 6.2, 7.1], "RPBE": [5.0, 6.3, 7.3], "range": [1.1, 0.9, 0.8], "range_without_RPBE": [1.1, 0.9, 0.8]}}, "backward": {"rev-vdW-DF2_zero_point_change_to_the_top_eV": -0.04, "rev-vdW-DF2_prefactor_over_the_top_at_300_°C_per_s": "1.2e+13", "log10_rate_constant_per_s": {"rev-vdW-DF2": [8.1, 9.0, 9.7], "r²SCAN+rVV10": [7.6, 8.6, 9.3], "optB88-vdW": [7.8, 8.7, 9.4], "RPBE": [7.6, 8.6, 9.3], "range": [0.5, 0.4, 0.4], "range_without_RPBE": [0.5, 0.4, 0.4]}}}, "in_rev-vdW-DF2": {"apart": {"BH*": "B to 4 Mo", "B*": "B to 5 Mo", "H*": "H to 3 Mo"}, "along_the_path": {"before": {"eV_against_the_top_on_the_structures_mesh": -0.07, "parting_B1–H2_Å": 1.35, "bonded": "B to 4 Mo; H to 2 Mo"}, "top": {"eV_against_the_top_on_the_structures_mesh": 0.0, "parting_B1–H2_Å": 1.68, "bonded": "B to 5 Mo; H to 2 Mo"}, "after": {"eV_against_the_top_on_the_structures_mesh": -0.33, "parting_B1–H2_Å": 2.5, "bonded": "B to 5 Mo; H to 3 Mo"}}, "at_the_top": {"bonds_to_the_slab_Å": {"B1–Mo(s)": [2.02, 2.06, 2.14, 2.16, 2.62], "H2–Mo(s)": [1.88, 1.91]}, "bader_charge_e": -0.88, "bader_charges_e": {"B1": -0.61, "H2": -0.28}, "work_function_eV": {"the_layer_alone": 5.59, "with_it": 5.8}, "wavenumbers_cm-1": "624i 248 614 785 1146 1302", "to_the_nearest_spectators_Å": ["H2–F(l) 2.77", "H2–F(l) 2.81", "B1–F(l) 3.21"], "structure_Å": "B1 0.00 0.00 0.43; H2 0.25 -1.51 1.14; Mo(s) -0.09 0.02 -2.19; Mo(s) -1.17 -1.62 -0.09; Mo(s) -1.70 1.21 -0.05; Mo(s) 1.67 -1.26 -0.12; Mo(s) 1.19 1.61 0.17; F(l) 2.98 -1.95 1.38; F(l) 1.26 -4.07 1.71; F(l) 2.66 1.32 1.65"}}, "run_times": ["a search for a fragment's layers with the learned potential PET-MAD (90 atoms): 5,253 s on 16 vCPUs (AMD EPYC).", "anneals by molecular dynamics, and relaxations with a learned potential, and not DFT (76 atoms): 202 s on one shared H100.", "relaxations with a learned potential, and not DFT (76 atoms): 2 s on one shared H100.", "rev-vdW-DF2 relaxation of a slab in our DFT code, 5 runs (76 atoms): 44 to 100 s each on 16 vCPUs (AMD EPYC).", "rev-vdW-DF2 single point on a slab in our DFT code, with a search for lower electronic states, 3 runs (76 to 78 atoms): 23 to 376 s each on 16 vCPUs (AMD EPYC).", "a search for a fragment's poses with the learned potential PET-MAD (66 atoms): 68 s on 16 vCPUs (AMD EPYC).", "a search for a step's saddles with the learned potential PET-MAD, 2 runs (66 to 78 atoms): 159 to 565 s each on 16 vCPUs (AMD EPYC).", "a search for a fragment's poses among spectators with the learned potential PET-MAD (78 atoms): 251 s on 16 vCPUs (AMD EPYC).", "rev-vdW-DF2 search for a saddle and its ends in our DFT code, with the learned potential PET-MAD choosing the steps (78 atoms): 1,379 s on 16 vCPUs (AMD EPYC).", "r²SCAN+rVV10 single point on a slab in our DFT code, with a search for lower electronic states, 2 runs (76 to 78 atoms): 160 to 183 s each on 16 vCPUs (AMD EPYC, Intel Xeon).", "optB88-vdW single point on a slab in our DFT code, with a search for lower electronic states, 2 runs (76 to 78 atoms): 45 to 62 s each on 16 vCPUs (AMD EPYC).", "RPBE single point on a slab in our DFT code, with a search for lower electronic states, 2 runs (76 to 78 atoms): 31 to 50 s each on 16 vCPUs (AMD EPYC).", "rev-vdW-DF2 force constants of an adsorbate by finite differences in our DFT code (78 atoms): 440 s on 16 vCPUs (Intel Xeon)."]}